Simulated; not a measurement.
{"title": "First ligand exchange, on β-Si₃N₄(0001) with 6.0 NH₂ and 6.0 NH per nm²: Si₂Cl₆ binds at N–H and loses Cl as HCl", "sort": "first ligand exchange", "process": "Steps of this sort occur in a precursor's half-cycle of atomic layer deposition. These molecules and this surface are one of many combinations that were calculated for comparison, and need not be a working process.", "equation": "N–H* + Si₂Cl₆ → N–Si(SiCl₃)Cl₂* + HCl", "notation": "A star marks what is bound to the surface. SiCl₃ is trichlorosilyl.", "surface": "β-Si₃N₄(0001) with 6.0 NH₂ and 6.0 NH per nm²", "molecules": ["Si₂Cl₆, hexachlorodisilane (HCDS)", "HCl, hydrogen chloride"], "series": [{"series": "on several surfaces: Si₂Cl₆ binds at X–H and loses Cl as HCl", "what_changes": "the surface", "here": "β-Si₃N₄(0001) with 6.0 NH₂ and 6.0 NH per nm²"}, {"series": "on β-Si₃N₄(0001) with 6.0 NH₂ and 6.0 NH per nm²: a precursor of Si binds at N–H and loses Cl as HCl", "what_changes": "the rest of the precursor", "here": "Si₂Cl₆"}, {"series": "on β-Si₃N₄(0001) with 6.0 NH₂ and 6.0 NH per nm²: Si₂Cl₆ binds at N–H and loses L as HL", "what_changes": "which ligand L reacts", "here": "Cl"}, {"series": "on β-Si₃N₄(0001) with 6.0 NH₂ and 6.0 NH per nm²: Si₂Cl₆ loses one Cl after another, the first as it arrives from the gas", "what_changes": "the number of ligands already lost", "here": 0}], "method": {"slab": "The slab was cut from the bulk crystal, with five atomic planes. Its lowest layers are held at the bulk's places, and their cut bonds are capped with H. Its top was annealed with the learned potential PET-MAD-S 1.6, and r²SCAN+rVV10 then chose among several forms. The cell has r²SCAN+rVV10's own lattice constants. The crystal's own narrow channels run straight through the slab, to its held back. For this record DFT relaxed all but the 60 held atoms of the slab's 159 (Si₄₅N₆₉H₄₅), in a periodic cell of 13.16 by 13.16 Å at 120° (1.50 nm²) that is 27.5 Å high.", "dft": "Plane-wave PAW DFT in our DFT code, with a cutoff of 510 eV (around which the plane waves fade out), the Γ point alone, Gaussian smearing of 0.01 eV and a dipole correction. Each gas is one molecule in a box, at the same cutoff. Structures were converged on r²SCAN+rVV10's own forces, to 0.03 eV/Å unless a doubt says otherwise, by our optimiser, in which a learned potential only chooses the next point. Each energy is then a single point with a search for lower electronic states, magnetic ones included. The values in HSE06-D3(BJ), rev-vdW-DF2, RPBE and ωB97M-V are such single points on r²SCAN+rVV10's structures, and not those methods' own minima or saddles. RPBE has no dispersion term, so can put a state that dispersion binds, as it does a large adsorbed molecule, far too high.", "search": "Paths were searched with the potential PET-MAD (PET-MAD-S 1.6, learned from r²SCAN without spin), with D3(BJ) added. From 16 choices of reacting atoms it relaxed 224 poses with the bonds half made, tried to climb from 32 of them to saddles, and drove the bonds from 20 other starts, and found 33 paths, repeats included. The choices were of these sorts: at an NH₂ bonded to one Si, with that group's own hydrogen; at an NH₂ bonded to one Si, with the proton brought to an NH bonded to two Si; at an NH₂ bonded to one Si, with the proton brought to an NH₂ bonded to one Si; at an NH bonded to two Si, with that group's own hydrogen; at an NH bonded to two Si, with the proton brought to an NH₂ bonded to one Si; at an NH bonded to two Si, with the proton brought to an NH bonded to two Si. A second learned potential made 175 further searches for saddles and relaxed 200 poses of the adsorbed gas. 7 of the lowest paths were then tried in DFT. The record gives one that runs downhill from the gas if there is one, and otherwise the lowest, preferring those without side reactions. Each saddle has a negative curvature in DFT, and was followed down on both sides. A lower path, or another reaction altogether, may exist. Any barrier between the gas and the path's start wasn't searched for in DFT.", "clusters": "A value “on a cluster” is the slab's in ωB97M-V, plus the named method's less ωB97M-V's on H10Cl6N2Si4, which is cut from each structure around the reacting atoms, with H on its 6 cut bonds. A gas is its own cluster. Those runs are our DFT code's, all-electron and scalar-relativistic, with the functionals in x2c-TZVPPall with added diffuse functions, and with no counterpoise correction. CCSD(T) is on restricted Hartree–Fock orbitals, with a frozen core and frozen natural orbitals, in x2c-TZVPPall, and MP2 adds the step to x2c-QZVPPall with diffuse functions, without extrapolating. Whatever the cluster leaves out, such as most of a molecule's binding by dispersion, stays the hybrid's. As a test of the cut, the change from r²SCAN+rVV10 to ωB97M-V in the barrier differs by 0.05 eV between cluster and slab, or 9% of that value.", "zero_point_terms": "They are harmonic, from the vibrations of 12 atoms at and around the reacting bonds, with all the others held. Each is for r²SCAN+rVV10's own states, and needn't suit a method whose value is between others. ", "warnings": "The optimiser's points go through the program's interface for dynamics, which can warn of a trajectory's energy whenever the search jumps to an unrelated structure. A real change of electronic state at a given structure shows against its single point, and is then listed as a doubt."}, "known_errors": ["This sort of step missed our check against measurements. Against 4 measured apparent activation energies, of silanes with silica's OH and of water with Al–CH₃, with zero-point terms added, r²SCAN+rVV10 was off by 0.27 eV on average (31% of their mean size), and too low in 2. On the same structures the error was 0.26 eV (30%) in HSE06-D3(BJ), 0.28 eV (33%) in rev-vdW-DF2, 0.48 eV (56%) in RPBE. Of 5 differences over 0.3 eV between those cases, r²SCAN+rVV10 had the right sign in 3, and was off by 0.45 eV (55%) on average. One reference was measured in supercritical CO₂, and one is our slope through two measured rates. No barrier of a metal precursor, or on a nitride, was checked. As a rough test of energies, one molecule's ligand exchanges in r²SCAN+rVV10 released this share of a whole cycle's measured heat, which includes the film's condensation: 72% for Al₂O₃.", "In 97 random steps of this kind, searched with one potential, a second search with twice the tries found a path more than 0.1 eV lower, or one with no barrier, in 16, where barriers averaged 0.9 eV. Three slower ones hadn't ended, and neither search can find a mechanism that wasn't among its routes.", "On our structures, mostly of non-metals, VASP's single points repeated 133 of r²SCAN+rVV10's barriers to 0.008 eV on average (1% of their mean size), and 159 reaction energies to 0.012 eV (1%). A finer k-mesh moved such values by under 0.01 eV on average (under 1%), and by 0.17 eV at most.", "Energies are electronic ones, extrapolated to no smearing, with no zero-point, thermal or entropy terms and no spin–orbit coupling. They hold for this slab and coverage, and the slab's size wasn't varied for this case."], "doubts": ["Some of these results are doubtful; see the notes after them."], "reacting_bonds": {"site_and_mechanism": "at an NH₂ bonded to one Si, with that group's own hydrogen", "bonds_to_form": ["Si160–N134"], "bonds_to_break": ["N134–H137", "Si160–Cl166"], "pairs_that_the_search_drew_together": ["H137–Cl166"]}, "outcome": "Two saddles were found on the path. The path's largest rise is from the path's end to the products apart.", "values": [{"quantity": "barrier", "definition": "The energy of saddle 2 less that of intermediate 2. It's the path's largest rise from a minimum to a later saddle. In RPBE, another of the path's saddles or minima gives a larger value, which is the one given.", "eV": {"r²SCAN+rVV10": 0.62, "CCSD(T) on a cluster": 0.57, "HSE06-D3(BJ)": 0.71, "rev-vdW-DF2": 0.65, "RPBE": 1.28, "ωB97M-V": 0.64}, "agreement": "The slab's 4 methods with dispersion span 0.09 eV, or 15% of r²SCAN+rVV10's value.", "zero_point_term_to_add_eV": {"r²SCAN+rVV10": -0.14}}, {"quantity": "saddle's energy from the gas", "definition": "The energy of saddle 2 less that of the reactants apart. It's negative where the saddle lies below the gas's level.", "eV": {"r²SCAN+rVV10": -0.16, "CCSD(T) on a cluster": -0.18, "HSE06-D3(BJ)": -0.33, "rev-vdW-DF2": -0.03, "RPBE": 1.53, "ωB97M-V": -0.18}, "agreement": "The slab's 4 methods with dispersion agree on the sign, and span 0.30 eV, or 188% of r²SCAN+rVV10's value. RPBE, without dispersion, has the opposite sign to r²SCAN+rVV10.", "zero_point_term_to_add_eV": {"r²SCAN+rVV10": -0.1}}, {"quantity": "reverse barrier, with further reactions", "definition": "The energy of saddle 2 less that of the path's end. It's the largest such rise on the way back from the path's end. It isn't that of the equation as written, since other bonds have changed too (in the path's end, H137–N153 formed).", "eV": {"r²SCAN+rVV10": 1.08, "CCSD(T) on a cluster": 1.0, "HSE06-D3(BJ)": 1.18, "rev-vdW-DF2": 1.09, "RPBE": 1.29, "ωB97M-V": 1.03}, "agreement": "The slab's 4 methods with dispersion span 0.15 eV, or 14% of r²SCAN+rVV10's value.", "zero_point_term_to_add_eV": {"r²SCAN+rVV10": -0.1}}, {"quantity": "largest rise, with further reactions", "definition": "Each method's own largest rise from one state to a later one, between the reactants and the products, among the states that it calculated. In r²SCAN+rVV10 it's from the path's end to the products apart. It isn't that of the equation as written, since other bonds have changed too (in the path's end, H137–N153 formed).", "eV": {"r²SCAN+rVV10": 0.92, "CCSD(T) on a cluster": 0.72, "HSE06-D3(BJ)": 0.96, "rev-vdW-DF2": 0.85, "RPBE": 1.53, "ωB97M-V": 0.79}, "agreement": "The slab's 4 methods with dispersion span 0.17 eV, or 18% of r²SCAN+rVV10's value.", "zero_point_term_to_add_eV": {"r²SCAN+rVV10": -0.14}}, {"quantity": "adsorption energy", "definition": "The energy of intermediate 2 less that of the reactants apart. It's negative where the gas binds. In that state N134–Si160 formed already, though none of the step's bonds has parted. Only places near the reacting sites were searched.", "eV": {"r²SCAN+rVV10": -0.78, "CCSD(T) on a cluster": -0.75, "HSE06-D3(BJ)": -1.04, "rev-vdW-DF2": -0.69, "RPBE": 0.84, "ωB97M-V": -0.82}, "agreement": "The slab's 4 methods with dispersion agree on the sign, and span 0.35 eV, or 45% of r²SCAN+rVV10's value. RPBE, without dispersion, has the opposite sign to r²SCAN+rVV10.", "zero_point_term_to_add_eV": {"r²SCAN+rVV10": 0.04}}, {"quantity": "reaction energy", "definition": "The energy of the products apart less that of the reactants apart. It's negative where the step releases energy. The surface after was relaxed from this path's end, and may not be in its lowest form.", "eV": {"r²SCAN+rVV10": -0.33, "CCSD(T) on a cluster": -0.46, "HSE06-D3(BJ)": -0.55, "rev-vdW-DF2": -0.28, "RPBE": 0.59, "ωB97M-V": -0.42}, "agreement": "The slab's 4 methods with dispersion agree on the sign, and span 0.27 eV, or 82% of r²SCAN+rVV10's value. RPBE, without dispersion, has the opposite sign to r²SCAN+rVV10.", "zero_point_term_to_add_eV": {"r²SCAN+rVV10": -0.14}}, {"quantity": "reaction energy before anything leaves, with further reactions", "definition": "The energy of the path's end less that of the reactants apart. At the path's end the acid is a salt, with its proton on N153, 1.9 Å from the halide. It isn't that of the equation as written, since other bonds have changed too (in the path's end, H137–N153 formed).", "eV": {"r²SCAN+rVV10": -1.24, "CCSD(T) on a cluster": -1.17, "HSE06-D3(BJ)": -1.52, "rev-vdW-DF2": -1.13, "RPBE": 0.25, "ωB97M-V": -1.2}, "agreement": "The slab's 4 methods with dispersion agree on the sign, and span 0.39 eV, or 31% of r²SCAN+rVV10's value. RPBE, without dispersion, has the opposite sign to r²SCAN+rVV10.", "zero_point_term_to_add_eV": {"r²SCAN+rVV10": 0.01}}, {"quantity": "desorption energy of what leaves, with further reactions", "definition": "The energy of the products apart less that of the path's end. It includes the surface's relaxation afterwards, and no barrier to it was searched for. At the path's end the acid is a salt, with its proton on N153, 1.9 Å from the halide. It isn't that of the equation as written, since other bonds have changed too (in the path's end, H137–N153 formed).", "eV": {"r²SCAN+rVV10": 0.92, "CCSD(T) on a cluster": 0.72, "HSE06-D3(BJ)": 0.96, "rev-vdW-DF2": 0.85, "RPBE": 0.34, "ωB97M-V": 0.79}, "agreement": "The slab's 4 methods with dispersion agree on the sign, and span 0.17 eV, or 18% of r²SCAN+rVV10's value. RPBE, without dispersion, has the same sign as r²SCAN+rVV10.", "zero_point_term_to_add_eV": {"r²SCAN+rVV10": -0.14}}], "rate_constants": {"about": "log₁₀ of rates in s⁻¹ over one saddle at one site, by harmonic transition-state theory. Each takes its method's energies, and r²SCAN+rVV10's quantum vibrations of the atoms that the zero-point terms cover, with those under 50 cm⁻¹ raised to that. The spread is that of the methods with dispersion. It isn't the whole error, since tunnelling, other paths, anharmonic motion and the other atoms' entropy are left out. None is given where a barrier is too low for the theory, or from a molecule that the method binds by under 3kT. They haven't been checked against measurements, and aren't rates of growth or etching.", "tables": [{"of": "From the gas over saddle 2. It's for a free site and an ideal gas at 1 Torr, and holds while adsorbed molecules mostly desorb again. None is given where they would mostly fill the site. ", "rates": [{"spread_in_decades": 4.1}, {"celsius": 200, "log10_per_second": {"r²SCAN+rVV10": 1.5, "CCSD(T) on a cluster": 1.6, "HSE06-D3(BJ)": 3.3, "rev-vdW-DF2": 0.1, "RPBE": -16.6, "ωB97M-V": 1.6}, "spread_in_decades": 3.2}, {"celsius": 300, "log10_per_second": {"r²SCAN+rVV10": 1.1, "CCSD(T) on a cluster": 1.2, "HSE06-D3(BJ)": 2.6, "rev-vdW-DF2": -0.1, "RPBE": -13.8, "ωB97M-V": 1.2}, "spread_in_decades": 2.7}, {"celsius": 400, "log10_per_second": {"r²SCAN+rVV10": 0.8, "CCSD(T) on a cluster": 0.9, "rev-vdW-DF2": -0.2, "RPBE": -11.9, "ωB97M-V": 0.9}}]}, {"of": "From intermediate 2 over saddle 2. The molecule can desorb instead, so this doesn't rank gases by how readily they react. In RPBE another saddle or minimum gives a larger rise, so there the step is probably slower. Another stretch of the step rises by more than this barrier, so the whole step can be slower. ", "rates": [{"log10_per_second": {"RPBE": null}, "spread_in_decades": 1.9}, {"celsius": 200, "log10_per_second": {"r²SCAN+rVV10": 7.6, "CCSD(T) on a cluster": 8.1, "HSE06-D3(BJ)": 6.6, "rev-vdW-DF2": 7.2, "RPBE": null, "ωB97M-V": 7.4}, "spread_in_decades": 1.5}, {"celsius": 300, "log10_per_second": {"r²SCAN+rVV10": 8.6, "CCSD(T) on a cluster": 9.0, "HSE06-D3(BJ)": 7.7, "rev-vdW-DF2": 8.2, "RPBE": null, "ωB97M-V": 8.3}, "spread_in_decades": 1.3}, {"celsius": 400, "log10_per_second": {"r²SCAN+rVV10": 9.2, "CCSD(T) on a cluster": 9.6, "HSE06-D3(BJ)": 8.5, "rev-vdW-DF2": 9.0, "RPBE": null, "ωB97M-V": 9.0}, "spread_in_decades": 1.1}]}]}, "notes": ["Where two minima follow each other on the path, the saddle between them wasn't located. They can differ in conformation or in bonding.", "A separate search over sites and conformers found no product of this equation alone that lies more than 0.05 eV below this path's."], "states": {"about": "All of these are r²SCAN+rVV10's, unless a key names another method. An atom's number is its place in the cell, and a bonded neighbour is any atom within about 1.3 times the sum of the covalent radii, which at a saddle can be a mere contact. Energies count from the surface before the step, with any arriving gas far away. An imaginary wavenumber is from DFT's curvature along a direction that the optimiser's model gave, so its size is a lower limit. Stiff vibrations are the harmonic ones above 1300 cm⁻¹, of the atoms around the reacting bonds alone. Bader's charges are left out where their basins were doubtful, and on a slab with covalent bonds between like atoms, where their signs can mislead. Löwdin's are on another scale, and are too positive by the electrons that their orbitals miss, as their mean shows. A slab's gap and edges are those of the whole thin slab at its k-points, surface states and underside included, so they aren't the material's own. Where a molecule has no bound empty level, its LUMO is a state of its box. The dipole is the whole cell's, and is positive where its positive end is on top.", "in_order": [{"state": "the surface before the step", "is": "a minimum", "lengths_Å": {"N134–H137": 1.01}, "stiff_vibrations_per_cm": [1536, 3524, 3625], "bonded_neighbours_Å": {"N134": "H140 1.01, H137 1.01, Si86 1.73", "H137": "N134 1.01"}, "bader_charges_e": {"N134": -1.57, "H137": 0.36}, "loewdin_charges_e": {"N134": -0.89, "H137": 0.32, "mean of all atoms": 0.05}, "gap_eV": {"r²SCAN+rVV10": 3.73, "HSE06-D3(BJ)": 4.21}, "band_edges_from_the_vacuum_eV": {"r²SCAN+rVV10": {"highest_filled": -4.25, "lowest_empty": -0.52}, "HSE06-D3(BJ)": {"highest_filled": -4.84, "lowest_empty": -0.63}}, "dipole_e_Å": 0.76}, {"state": "the arriving gas", "is": "a molecule of Si₂Cl₆", "lengths_Å": {"Si160–Cl166": 2.03}, "bonded_neighbours_Å": {"Si160": "Cl166 2.03, Cl165 2.03, Cl167 2.03, Si162 2.33", "Cl166": "Si160 2.03"}, "bader_charges_e": {"Si160": 2.27, "Cl166": -0.76}, "loewdin_charges_e": {"Si160": 0.91, "Cl166": -0.2, "mean of all atoms": 0.08}, "homo_lumo_gap_eV": {"r²SCAN+rVV10": 6.07, "HSE06-D3(BJ)": 6.81}}, {"state": "the path's start", "is": "a minimum", "energy_eV": -0.3, "lengths_Å": {"Si160–N134": 3.55, "N134–H137": 1.01, "Si160–Cl166": 2.04, "H137–Cl166": 2.98}, "stiff_vibrations_per_cm": [1539, 3538, 3659], "bonded_neighbours_Å": {"N134": "H137 1.01, H140 1.01, Si86 1.72", "H137": "N134 1.01", "Si160": "Cl167 2.03, Cl166 2.04, Cl165 2.04, Si162 2.33", "Cl166": "Si160 2.04"}, "bader_charges_e": {"N134": -1.59, "H137": 0.36, "Si160": 2.3, "Cl166": -0.76, "sum over the atoms from the gas": -0.01}, "loewdin_charges_e": {"N134": -0.89, "H137": 0.3, "Si160": 0.89, "Cl166": -0.19, "mean of all atoms": 0.05}, "gap_eV": {"r²SCAN+rVV10": 2.78, "HSE06-D3(BJ)": 3.58}, "dipole_e_Å": 0.58}, {"state": "saddle 1", "is": "a saddle", "energy_eV": -0.22, "lengths_Å": {"Si160–N134": 2.76, "N134–H137": 1.01, "Si160–Cl166": 2.06, "H137–Cl166": 2.57}, "angles_deg": {"H137–N134–Si160": 88, "Cl166–Si160–N134": 76}, "imaginary_wavenumber_per_cm": 40, "stiff_vibrations_per_cm": [1596, 3424, 3534], "bonded_neighbours_Å": {"N134": "H137 1.01, H140 1.02, Si86 1.75", "H137": "N134 1.01", "Si160": "Cl167 2.05, Cl165 2.05, Cl166 2.06, Si162 2.33", "Cl166": "Si160 2.06"}, "loewdin_charges_e": {"N134": -0.85, "H137": 0.29, "Si160": 0.9, "Cl166": -0.21, "mean of all atoms": 0.05}, "gap_eV": {"r²SCAN+rVV10": 3.06, "HSE06-D3(BJ)": 3.85}, "dipole_e_Å": 0.06}, {"state": "intermediate 1", "is": "a minimum", "energy_eV": -0.6, "lengths_Å": {"Si160–N134": 1.93, "N134–H137": 1.03, "Si160–Cl166": 2.16, "H137–Cl166": 2.5}}, {"state": "intermediate 2", "is": "a minimum", "energy_eV": -0.78, "lengths_Å": {"Si160–N134": 1.83, "N134–H137": 1.04, "Si160–Cl166": 2.28, "H137–Cl166": 2.53}, "stiff_vibrations_per_cm": [1572, 2692, 3129], "bonded_neighbours_Å": {"N134": "H137 1.04, H140 1.06, Si160 1.83, Si86 1.83", "H137": "N134 1.04", "Si160": "N134 1.83, Cl165 2.08, Cl167 2.20, Cl166 2.28, Si162 2.37", "Cl166": "Si160 2.28"}, "bader_charges_e": {"N134": -1.8, "H137": 0.45, "Si160": 2.43, "Cl166": -0.77}, "loewdin_charges_e": {"N134": -0.77, "H137": 0.33, "Si160": 0.95, "Cl166": -0.42, "mean of all atoms": 0.05}, "gap_eV": {"r²SCAN+rVV10": 3.47, "HSE06-D3(BJ)": 4.36}, "dipole_e_Å": -0.43}, {"state": "saddle 2", "is": "a saddle", "energy_eV": -0.16, "lengths_Å": {"Si160–N134": 1.73, "N134–H137": 1.56, "Si160–Cl166": 3.27, "H137–Cl166": 1.41}, "angles_deg": {"H137–N134–Si160": 91, "Cl166–Si160–N134": 63}, "imaginary_wavenumber_per_cm": 107, "stiff_vibrations_per_cm": [1445, 3121], "bonded_neighbours_Å": {"N134": "H140 1.04, Si160 1.73, Si86 1.81", "H137": "Cl166 1.41", "Si160": "N134 1.73, Cl165 2.05, Cl167 2.06, Si162 2.36", "Cl166": "H137 1.41"}, "bader_charges_e": {"N134": -1.96, "H137": 0.41, "Si160": 2.42, "Cl166": -0.53}, "loewdin_charges_e": {"N134": -0.88, "H137": 0.23, "Si160": 0.99, "Cl166": -0.32, "mean of all atoms": 0.05}, "gap_eV": {"r²SCAN+rVV10": 3.19, "HSE06-D3(BJ)": 4.05}, "dipole_e_Å": 0.09}, {"state": "the path's end", "is": "a minimum", "energy_eV": -1.24, "lengths_Å": {"Si160–N134": 1.68, "N134–H137": 4.66, "Si160–Cl166": 4.84, "H137–Cl166": 1.88}, "stiff_vibrations_per_cm": [2309, 3098], "bonded_neighbours_Å": {"N134": "H140 1.04, Si160 1.68, Si86 1.75", "H137": "N153 1.08", "Si160": "N134 1.68, Cl165 2.06, Cl167 2.07, Si162 2.34", "Cl166": "none"}, "loewdin_charges_e": {"N134": -0.96, "H137": 0.3, "Si160": 1.0, "Cl166": -0.65, "mean of all atoms": 0.05}, "gap_eV": {"r²SCAN+rVV10": 3.93, "HSE06-D3(BJ)": 4.8}, "dipole_e_Å": -0.51, "other_bonds_since_the_reactants": "H137–N153 formed"}, {"state": "the surface after the step", "is": "a minimum", "lengths_Å": {"Si160–N134": 1.67}, "stiff_vibrations_per_cm": [3027], "bonded_neighbours_Å": {"N134": "H140 1.04, Si160 1.67, Si86 1.75", "Si160": "N134 1.67, Cl167 2.06, Cl165 2.07, Si162 2.34"}, "loewdin_charges_e": {"N134": -0.96, "Si160": 1.01, "mean of all atoms": 0.05}, "gap_eV": {"r²SCAN+rVV10": 3.38, "HSE06-D3(BJ)": 4.22}, "band_edges_from_the_vacuum_eV": {"r²SCAN+rVV10": {"highest_filled": -4.98, "lowest_empty": -1.6}, "HSE06-D3(BJ)": {"highest_filled": -5.58, "lowest_empty": -1.36}}, "dipole_e_Å": 0.16}, {"state": "the leaving gas", "is": "a molecule of HCl", "lengths_Å": {"H137–Cl166": 1.28}, "stiff_vibrations_per_cm": [2972], "bonded_neighbours_Å": {"H137": "Cl166 1.28", "Cl166": "H137 1.28"}, "bader_charges_e": {"H137": 0.29, "Cl166": -0.29}, "loewdin_charges_e": {"H137": 0.28, "Cl166": -0.19, "mean of all atoms": 0.05}, "homo_lumo_gap_eV": {"r²SCAN+rVV10": 7.77, "HSE06-D3(BJ)": 8.29}}]}, "structures": {"about": "Positions in Å of the reacting groups and the atoms that hold them, with the vacuum along +z. The slab is periodic in its plane, so two bonded atoms may be printed a cell apart. The minima and saddles are r²SCAN+rVV10's.", "the path's start": "Si86 1.53 9.81 13.03; N134 1.95 9.00 14.48; H137 2.65 9.40 15.09; H140 1.95 7.99 14.50; N153 6.72 8.90 14.43; Si160 1.61 8.22 17.93; Cl161 0.09 8.69 21.12; Si162 1.60 7.68 20.20; Cl163 1.32 5.68 20.43; Cl164 3.38 8.22 21.02; Cl165 1.93 10.22 17.77; Cl166 3.12 7.18 17.03; Cl167 -0.18 7.69 17.13", "saddle 1": "Si86 1.54 9.82 13.02; N134 1.98 8.94 14.46; H137 2.99 8.87 14.51; H140 1.67 7.98 14.35; N153 6.75 8.95 14.46; Si160 1.93 8.89 17.23; Cl161 0.40 9.80 20.36; Si162 1.95 8.73 19.55; Cl163 1.75 6.77 20.11; Cl164 3.70 9.45 20.31; Cl165 2.15 10.91 16.94; Cl166 3.55 7.73 16.74; Cl167 0.10 8.09 16.79", "saddle 2": "Si86 1.51 9.85 13.02; N134 1.80 8.88 14.52; H137 3.20 8.37 14.97; H140 1.54 7.92 14.25; N153 6.86 9.01 14.47; Si160 1.38 9.27 16.15; Cl161 -0.95 6.83 17.31; Si162 1.00 7.43 17.58; Cl163 2.12 5.72 17.43; Cl164 1.20 8.15 19.47; Cl165 2.76 10.55 16.96; Cl166 4.26 7.79 15.69; Cl167 -0.39 10.27 16.47", "the path's end": "Si86 1.50 9.81 13.03; N134 1.94 8.85 14.42; H137 6.53 8.27 15.02; H140 1.86 7.85 14.15; N153 6.78 9.16 14.45; Si160 2.07 9.13 16.07; Cl161 -0.54 7.00 17.26; Si162 1.46 7.38 17.51; Cl163 2.46 5.60 17.29; Cl164 1.77 8.03 19.41; Cl165 3.93 9.78 16.64; Cl166 6.31 6.80 16.18; Cl167 0.74 10.55 16.77"}, "notes_on_the_results": {"doubts": ["By the path's end, H137–N153 formed too. The equation doesn't show that, and the energies include it."]}, "run_times": ["search for the step's paths with the learned potential PET-MAD and D3(BJ) (167 atoms): 8,338 s on 16 vCPUs (Intel Xeon).", "first guesses at the step's saddles with the learned potential PET-MAD and D3(BJ) (167 atoms): 1,200 s on 16 vCPUs (AMD EPYC).", "searches for saddles and their ends with a learned potential, and not DFT, 3 runs (167 atoms): 30 to 632 s each on one shared H100.", "turning groups about their bonds, with no energies: 5 s on 4 vCPUs (AMD EPYC).", "relaxations with a learned potential, and not DFT, 2 runs (165 to 167 atoms): 31 to 40 s each on one shared H100.", "checks of the proposed structures with the learned potential PET-MAD and D3(BJ), 2 runs (167 atoms): 44 to 734 s each on 8 vCPUs (AMD EPYC, Intel Xeon).", "r²SCAN+rVV10 relaxation in our DFT code, with the learned potential PET-MAD choosing the steps, 10 runs (159 to 167 atoms): 34 to 164 s each on 16 vCPUs (AMD EPYC).", "r²SCAN+rVV10 single point in our DFT code, with a search for lower electronic states, 16 runs (159 to 167 atoms): 48 to 103 s each on 16 vCPUs (AMD EPYC, Intel Xeon).", "r²SCAN+rVV10 relaxation of a molecule in our DFT code, with the learned potential PET-MAD choosing the steps, 2 runs (2 to 8 atoms): 18 to 21 s each on 8 vCPUs (AMD EPYC).", "r²SCAN+rVV10 single point of a molecule in our DFT code, with a search for lower electronic states, 2 runs (2 to 8 atoms): 16 to 29 s each on 8 vCPUs (AMD EPYC).", "r²SCAN+rVV10 search for saddles and their ends in our DFT code, with the learned potential PET-MAD choosing the steps (167 atoms): 5,042 s on 16 vCPUs (AMD EPYC).", "search for the lowest product with the learned potential PET-MAD and D3(BJ) (167 atoms): 724 s on 16 vCPUs (AMD EPYC).", "rev-vdW-DF2 single point of a molecule in our DFT code, with a search for lower electronic states, 2 runs (2 to 8 atoms): 17 s each on 8 vCPUs (AMD EPYC).", "RPBE single point of a molecule in our DFT code, with a search for lower electronic states, 2 runs (2 to 8 atoms): 9 to 11 s each on 8 vCPUs (AMD EPYC).", "HSE06-D3(BJ) single point of a molecule in our DFT code, with a search for lower electronic states (8 atoms): 14 s on one H200.", "ωB97M-V single point of a molecule in our DFT code, with a search for lower electronic states (8 atoms): 13 s on one H200.", "HSE06-D3(BJ) single point of a molecule in our DFT code, with a search for lower electronic states (2 atoms): 13 s on 8 vCPUs (AMD EPYC).", "ωB97M-V single point of a molecule in our DFT code, with a search for lower electronic states (2 atoms): 44 s on 8 vCPUs (AMD EPYC).", "rev-vdW-DF2 single point in our DFT code, with a search for lower electronic states (159 atoms): 31 s on 16 vCPUs (AMD EPYC).", "RPBE single point in our DFT code, with a search for lower electronic states (159 atoms): 21 s on 16 vCPUs (AMD EPYC).", "HSE06-D3(BJ) single point in our DFT code, with a search for lower electronic states (159 atoms): 18 s on one H200.", "ωB97M-V single point in our DFT code, with a search for lower electronic states (159 atoms): 23 s on one H200.", "rev-vdW-DF2 single points on 6 structures in our DFT code, with a search for lower electronic states (167 atoms): 314 s on 16 vCPUs (AMD EPYC).", "RPBE single points on 6 structures in our DFT code, with a search for lower electronic states (167 atoms): 215 s on 16 vCPUs (AMD EPYC).", "HSE06-D3(BJ) single points on 6 structures in our DFT code, with a search for lower electronic states (167 atoms): 77 s on one H100.", "ωB97M-V single points on 6 structures in our DFT code, with a search for lower electronic states (167 atoms): 174 s on one H100.", "r²SCAN+rVV10 force constants by finite differences in our DFT code, 7 runs (159 to 167 atoms): 237 to 1,664 s each on 16 vCPUs (AMD EPYC, Intel Xeon).", "r²SCAN+rVV10 force constants by finite differences in our DFT code, 2 runs (2 to 8 atoms): 35 to 207 s each on 8 vCPUs (AMD EPYC).", "single points of a molecule or a capped cluster in HSE06-D3(BJ), ωB97M-V, r²SCAN+rVV10, in a triple-zeta basis, in our DFT code, 9 runs (2 to 22 atoms): 5 to 45 s each on 8 vCPUs (AMD EPYC).", "CCSD(T) of a molecule or a capped cluster in a triple-zeta basis, with MP2 in a quadruple-zeta one, in our DFT code, 2 runs (2 to 14 atoms): 5 to 55 s each on 8 vCPUs (AMD EPYC).", "CCSD(T) of a molecule or a capped cluster in a triple-zeta basis, with MP2 in a quadruple-zeta one, in our DFT code (8 atoms): 35 s on 16 vCPUs (AMD EPYC).", "CCSD(T) of a molecule or a capped cluster in a triple-zeta basis, with MP2 in a quadruple-zeta one, in our DFT code, 6 runs (20 to 22 atoms): 61 to 97 s each on 32 vCPUs (AMD EPYC)."]}